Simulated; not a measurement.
{"formula": "RbGdBeF6", "space_group": "P2_1/m", "property": "band gap", "method": {"name": "HSE06, without phonons or spin–orbit coupling", "program": "dft", "known_error": "In our tests on 19 halides to which it gave over 6 eV, HSE06 was 2 eV narrower than the measured gap on average."}, "notes": ["The least direct gap is taken within one spin.", "HSE06 with spin–orbit coupling isn't set up here for magnets.", "Coordinates of k are in the reciprocal axes of the conventional cell.", "The remaining notes are on the crystal's structure and ground state.", "r²SCAN can choose the wrong magnetic order, or give one to a crystal that really has none."], "caution": "The crystal's structure or ground state is in some doubt; see the notes after the results.", "values": {"band_gap_eV": 9.63, "gap_type": "indirect", "valence_top_at": "zone-boundary point k = (0.5, 0, −0.5)", "conduction_bottom_at": "Γ", "least_direct_gap_eV": 9.73, "least_direct_gap_at": "Γ", "band_gap_with_spin_orbit_eV": null}, "structure": {"cell": {"a": 6.457, "b": 5.927, "c": 7.236, "beta": 113.41}, "sites": [["Rb", "2e", 0.0815, 0.25, 0.218], ["Gd", "2e", 0.3896, 0.25, 0.8195], ["Be", "2e", 0.7673, 0.25, 0.5341], ["F", "2e", 0.5652, 0.25, 0.5949], ["F", "2e", 0.9901, 0.25, 0.7273], ["F", "4f", 0.2372, 0.5391, 0.5945], ["F", "4f", 0.3185, 0.5018, 0.0305]], "relaxed_in": "r²SCAN", "starting_structure": "a guess, made by putting other elements into another crystal's structure, and relaxing or resizing it with learned potentials"}, "ground_state": {"method": "r²SCAN", "program": "dft", "energy_above_hull_meV_per_atom": 0, "band_gap_eV": 6.5, "magnetic_order": "ferromagnetic", "kind_of_order_is_decided_in_this_method": false}, "notes_on_the_results": {"notes": ["Both edges belong to the majority spin.", "The remaining notes are on the crystal's structure and ground state.", "The magnetic order is undecided, since the lowest states are too close to rank with confidence.", "The gap depends on the order: in r²SCAN and on the same k-points, another state, with opposed spins and no net moment, has a gap that is 0.07 eV wider."]}, "run_times": {"this_property": ["HSE06 single point with band energies (18 atoms, 24 k-points, bands at 6 k-points, spin-polarised): 19 s on 16 vCPUs (AMD EPYC)."]}}